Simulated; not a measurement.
{"property": "core-level binding energies and their shifts (XPS)", "surface": "hydroxylated monoclinic HfO₂(-111), with 2.3 terminal OH, 2.3 bridging OH and 2.3 H₂O per nm²", "species": "What this step leaves on the surface.", "step": "First ligand exchange, on hydroxylated monoclinic HfO₂(-111), with 2.3 terminal OH, 2.3 bridging OH and 2.3 H₂O per nm²: MgCp₂ binds at O–H and loses Cp as CpH", "equation": "O–H* + MgCp₂ → O–Mg(C₅H₅)* + CpH", "notation": "A star marks what is bound to the surface. Cp is cyclopentadienyl.", "molecules": ["MgCp₂, bis(cyclopentadienyl)magnesium", "CpH, cyclopentadiene"], "structure_from": "r²SCAN+rVV10 in our DFT code relaxed it, after a search with a learned potential. In that functional the step's energy is -1.44 eV, where a negative one is downhill. That doesn't show that the step occurs, and the product may have lower forms.", "series": ["Core levels after a step on several surfaces: MgCp₂ binds at X–H and loses Cp as CpH, changing the surface"], "slab": "The slab was cut from the bulk crystal, with 3 trilayers, of which the lowest is held. Water was partly split on it, at places that were sought with the learned potential PET-MAD and ranked in r²SCAN+rVV10. Its back has the same ending, which is held too. Here its cell has 84 O, 36 Hf, 28 H, Mg and 5 C in all, on 1.31 nm², which makes 0.76 of the added species per nm².", "definition": "A binding energy is the energy that takes one electron out of that atom's core shell, with the other electrons relaxed and the nuclei held, as in the main line of an X-ray photoelectron spectrum (XPS). It counts from the clean face's vacuum level, with the substrate's own lines held where they are on the clean face, as spectra are aligned in practice. A measured spectrum counts from the sample's Fermi level, and so lies several eV lower, so it's the distances between the lines here, the substrate's included, that compare with one. A shift is this line less the other, so that a positive one is a higher binding energy. Its initial-state part is the change in the depth of the shell's Kohn–Sham level without a hole, and its final-state part is the rest, which is negative where the hole is better screened. Satellites, multiplets and vibrations are left out.", "method": "Plane-wave PAW DFT in VASP 6.6.1, in r²SCAN, HSE06 and PBEsol, all on that one structure, with a cutoff of 450 eV, real-space projectors, Gaussian smearing of 0.05 eV, the Γ point, and the Coulomb kernel cut off across the vacuum. The PAW files are O, Hf_sv_GW, H, Mg_GW and C. Each energy is the difference of two self-consistent total energies, with and without the hole (ΔSCF). The hole is spherical and has no spin, and the rest of the core is frozen. The runs have no spin. The electron leaves the slab. Our own classical correction turns the thin slab, with a hole in every cell, into a thick solid with one hole. It treats the hole as a charge in a layered dielectric (after Komsa and Pasquarello, Phys. Rev. Lett. 110, 095505, 2013), whose permittivity is the slab's own answer to a field in r²SCAN. With a hole the bands' fillings are held, with few or no empty bands, so VASP's warnings of too few bands and of their order are expected. The energy is minimised until a step gains under 3 meV, or for at most 16 steps (twice, if those still gain over 30), in PBEsol from the ground state's orbitals, and then in each other functional from the last one's. That aims at the state which grows out of the ground state, though where the hole pulls an empty level down, electrons can drift into it. Charges are Bader's, from critic2, and count the hole's own. They're only a rough guide to a shift, since a hole makes its atom's basin swell, and the border between two atoms of one element moves easily. So a species' gain of Bader electrons overstates what the hole draws from the slab, most of all where its atom is bonded to the surface. A bond here is a distance within about 0.4 Å of the sum of two covalent radii.", "scale": "The calculation gives only differences, so each functional is made to match one measured line of each element, which no shift depends on: Mg 2p3/2 at 49.5 eV from the Fermi level in magnesium (as given by the X-Ray Data Booklet), with HSE06 made to match r²SCAN on MgCp2 gas instead; C 1s at 290.84 eV in CH4 gas (as given by Wang and Chong, 2025); O 1s at 539.9 eV in H2O gas (as given by Ozaki et al., 2016); Hf 4f7/2 at 14.2 eV from the Fermi level in hafnium (as given by the X-Ray Data Booklet), with HSE06 made to match r²SCAN on HfCl4 gas instead. ", "known_errors": "Our lab check was on OH, water and small molecules on oxides, half of them on TiO₂. r²SCAN missed 14 measured shifts between two lines of one element in one sample by 0.30 eV on average, or 11% of their mean size (HSE06 by 0.31 eV and PBEsol by 0.29 eV), and by 1.1 at most, and had the right sign in 14 of the 14 of 0.2 eV or more. It missed 4 distances between lines of unlike elements by 0.34 eV on average, or 0.16% (HSE06 by 0.26 eV and PBEsol by 0.53 eV), and by 0.5 at most. That met our own marks. It had no case like this one, with such a species on this sort of substrate, so these values' errors may be larger. The scale of Mg and Hf is set in a metallic crystal, and carries over to other materials less well. On such scales r²SCAN's binding energies of gases were off from measurements by -0.1 to +0.1 eV for Sn, -1.2 to -0.3 eV for Ti, -1.1 to -0.3 eV for Cr, +0.3 to +0.4 eV for Fe and +0.2 to +0.9 eV for Co (at most 0.3%), and no other element was tested. A distance between such a line and another element's has that error too, and shifts between like compounds should be surer. On the molecules by which we chose the PAW files, r²SCAN's shifts differed on average from those of all-electron PySCF, whose whole core relaxes, by 0.29 eV for Mg (12%; 4 molecules; 0.07 eV in the final-state part alone), 0.05 eV for C (1%; 10 molecules; 0.03 eV in the final-state part alone), 0.03 eV for O (2%; 8 molecules; 0.05 eV in the final-state part alone) and 0.04 eV for Hf (2%; 3 molecules; 0.25 eV in the final-state part alone). In tests on a few insulators and semiconductors, a line moved by 0.03 eV on average and 0.16 at most with the holes twice as far apart, at the same coverage (21 holes, in PBEsol); by 0.03 eV on average and 0.10 at most with a thicker slab (9 holes, in PBEsol); by 0.01 eV on average and 0.08 at most with a finer k-mesh (15 holes, in PBEsol); by 0.03 eV on average and 0.13 at most with a cutoff of 600 eV and exact projectors (9 holes, in r²SCAN). Between our thin slabs of one compound, the distance of the substrate's own lines from each other varies by up to about 0.4 eV (0.7 in SrTiO₃). No shift of a surface species from a free molecule was checked against measurements, and such a one also has the error of the face's vacuum level. The lines are for this coverage, and include the field of the species in the other cells. In three PBEsol tests outside metals, a quarter of the coverage moved a line by 0.14 to 0.37 eV, or 14 to 27% of the species' change to the vacuum level. A line also depends on its structure: bonds 0.02 Å shorter moved one molecule's Hf 4f by 0.22 eV.", "doubts_on_the_structure": ["Each line's atom is described by its bonds in the structure that was used."], "substrate": {"about": "Its own lines are of a hole on one atom near the clean slab's middle, which is only 5 Å under its outermost atoms, moved by their initial-state shifts to the mean of that element's atoms there.", "binding_energy_eV": {"Hf 4f7/2": {"r²SCAN": 20.85, "HSE06": 20.83, "PBEsol": 20.5}, "O 1s": {"r²SCAN": 534.74, "HSE06": 534.72, "PBEsol": 534.89}}, "standard_deviation_of_those_atoms'_levels_in_r²SCAN_eV": {"Hf": 0.04, "O": 0.27}, "electronic_permittivity_in_the_slab's_middle_in_r²SCAN": 4.5, "change_of_the_vacuum_level_from_the_clean_face's_in_r²SCAN_eV": 0.22}, "lines": [{"line": "Mg 2p3/2", "atom": "Mg1", "which_is": "Mg in C5H5Mg, bonded to 5 C, and to 3 O of the surface", "atoms_like_it_with_itself": 1, "bond_lengths_ang": {"C": [2.4, 2.4, 2.44, 2.44, 2.48], "surface O": [1.94, 1.96, 2.17]}, "height_over_the_clean_face's_outermost_heavy_atom_ang": 0.4, "binding_energy_eV": {"r²SCAN": 54.96, "HSE06": 55.04, "PBEsol": 54.76}, "shifts": [{"from": "free MgCp2's Mg bonded to 10 C", "eV": {"r²SCAN": -1.7, "HSE06": -1.63, "PBEsol": -1.74}, "initial-state_part_in_r²SCAN_eV": -0.89, "final-state_part_in_r²SCAN_eV": -0.81}], "in_r²SCAN": {"bader_charge_without_and_with_the_hole_e": [1.68, 2.25], "species'_gain_of_bader_electrons_with_the_hole": 0.24, "correction_for_the_hole's_images_already_included_eV": 2.72}}, {"line": "C 1s", "atom": "C2", "which_is": "C in C5H5Mg, bonded to H, 2 C and Mg", "atoms_like_it_with_itself": 5, "bond_lengths_ang": {"H": [1.08], "C": [1.41, 1.42], "Mg": [2.4]}, "height_over_the_clean_face's_outermost_heavy_atom_ang": 2.6, "binding_energy_eV": {"r²SCAN": 288.85, "HSE06": 288.9, "PBEsol": 288.93}, "shifts": [{"from": "free MgCp2's C bonded to H, 2 C and Mg", "eV": {"r²SCAN": -1.12, "HSE06": -1.11, "PBEsol": -1.15}, "initial-state_part_in_r²SCAN_eV": -0.15, "final-state_part_in_r²SCAN_eV": -0.97}], "in_r²SCAN": {"bader_charge_without_and_with_the_hole_e": [-0.16, -1.27], "species'_gain_of_bader_electrons_with_the_hole": 0.12, "range_of_the_like_atoms'_initial-state_shifts_from_this_one_eV": [-0.15, 0.18], "correction_for_the_hole's_images_already_included_eV": 2.98}}, {"line": "O 1s", "atom": "O3", "which_is": "surface O bonded to H and Hf, and to Mg of the species", "atoms_like_it_with_itself": 1, "bond_lengths_ang": {"H": [0.96], "Hf": [2.11], "species Mg": [1.94]}, "height_over_the_clean_face's_outermost_heavy_atom_ang": 0.0, "binding_energy_eV": {"r²SCAN": 535.88, "HSE06": 535.83, "PBEsol": 535.9}, "shifts": [{"from": "the substrate's own line", "eV": {"r²SCAN": 1.14, "HSE06": 1.11, "PBEsol": 1.02}, "initial-state_part_in_r²SCAN_eV": -0.16, "final-state_part_in_r²SCAN_eV": 1.3}], "in_r²SCAN": {"bader_charge_without_and_with_the_hole_e": [-1.39, -0.88], "correction_for_the_hole's_images_already_included_eV": 2.6}}, {"line": "O 1s", "atom": "O4", "which_is": "surface O bonded to H and Hf, and to Mg of the species", "atoms_like_it_with_itself": 1, "bond_lengths_ang": {"H": [0.96], "Hf": [2.13], "species Mg": [1.96]}, "height_over_the_clean_face's_outermost_heavy_atom_ang": -0.2, "binding_energy_eV": {"r²SCAN": 536.27, "HSE06": 536.22, "PBEsol": 536.26}, "shifts": [{"from": "the substrate's own line", "eV": {"r²SCAN": 1.53, "HSE06": 1.5, "PBEsol": 1.37}, "initial-state_part_in_r²SCAN_eV": 0.33, "final-state_part_in_r²SCAN_eV": 1.2}], "in_r²SCAN": {"bader_charge_without_and_with_the_hole_e": [-1.39, -0.85], "correction_for_the_hole's_images_already_included_eV": 2.59}}, {"line": "O 1s", "atom": "O5", "which_is": "surface O bonded to 3 Hf, and to Mg of the species", "atoms_like_it_with_itself": 1, "bond_lengths_ang": {"Hf": [2.11, 2.11, 2.28], "species Mg": [2.17]}, "height_over_the_clean_face's_outermost_heavy_atom_ang": -1.8, "binding_energy_eV": {"r²SCAN": 534.63, "HSE06": 534.62, "PBEsol": 534.77}, "shifts": [{"from": "the substrate's own line", "eV": {"r²SCAN": -0.11, "HSE06": -0.11, "PBEsol": -0.11}, "initial-state_part_in_r²SCAN_eV": -0.24, "final-state_part_in_r²SCAN_eV": 0.13}], "in_r²SCAN": {"bader_charge_without_and_with_the_hole_e": [-1.38, -0.83], "correction_for_the_hole's_images_already_included_eV": 2.47}}], "agreement_of_the_functionals": {"shifts_whose_sign_they_agree_on": 5, "shifts_whose_sign_they_disagree_on": 0, "their_mean_span": "0.09 eV, or 8% of the shifts' mean size"}, "clean_face's_top_atoms'_binding_energies_in_r²SCAN_eV": ["O bonded to 2 H and Hf, 0.0 Å deep: 537.98", "O bonded to H and Hf, 0.3 Å deep: 535.97", "O bonded to H and 2 Hf, 1.0 Å deep: 536.33", "O bonded to 3 Hf, 1.7 Å deep: 534.41", "O bonded to 4 Hf, 3.0 Å deep: 535.10", "O bonded to 3 Hf, 2.3 Å deep: 534.28"], "structure": {"about": "In Å, with z along the outward normal. The atoms with lines are numbered, and the rest of the species and the slab's nearest atoms follow.", "cell_ang": [[11.87, 0.0, 0.0], [-4.945, 11.033, 0.0], [0.0, 0.0, 25.0]], "atoms": ["Mg1 0.00 0.00 0.00", "C2 0.07 -0.90 2.22", "O3 -0.88 1.67 -0.42", "O4 1.86 0.28 -0.57", "O5 -0.05 -0.38 -2.14", "C -0.08 -1.99 1.35", "C -1.11 -0.12 2.17", "C -2.00 -0.73 1.26", "C -1.37 -1.88 0.74", "H 0.61 -2.82 1.26", "H 0.93 -0.70 2.85", "H -1.29 0.80 2.70", "H -2.97 -0.35 0.96", "H -1.85 -2.66 0.15", "H -0.47 2.53 -0.26", "H 2.70 0.13 -0.15", "H 0.73 -2.61 -0.68", "Hf 1.91 0.19 -2.69", "Hf -1.28 1.51 -2.49", "Hf -1.40 -1.99 -2.37", "H -3.93 -3.68 -0.10", "O -2.50 -0.16 -1.94", "H -0.79 -4.89 -0.41", "O -2.35 -3.84 -2.07", "O 0.76 2.02 -2.74", "O 3.94 -0.17 -2.09", "O 0.27 -3.06 -1.39", "O -1.70 3.57 -2.15", "O -0.33 -2.67 -3.90", "O 2.31 -1.78 -3.32", "O -1.23 1.04 -4.55", "H -3.20 3.67 -0.18", "O -4.70 -3.67 -0.68", "O 1.49 0.14 -4.92", "H 7.05 1.54 -0.89", "O -1.15 -5.79 -0.44", "O 0.90 4.53 -1.34", "O 6.53 0.85 -1.33"]}, "run_times": ["the ground state of a slab in VASP, in PBEsol and then r²SCAN and then HSE06, with its answer to a field (154 atoms): 4,355 s on 16 vCPUs (Intel Xeon).", "a core hole of a slab in VASP, in PBEsol and then r²SCAN and then HSE06, 5 runs (154 atoms): 2,748 to 4,359 s each on 16 vCPUs (AMD EPYC, Intel Xeon)."]}